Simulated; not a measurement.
{"material": "amorphous Sn₈Ge₆Te₈₆", "family": "selector and phase-change alloys", "design": {"base": "Te", "second": "Sn", "second_percent": 8, "third": "Ge", "third_percent": 6, "fourth": null, "fourth_percent": 0}, "nominal_atomic_percent": {"Ge": 6.0, "Sn": 8.0, "Te": 86.0}, "method": "One cell of this glass, which learned potentials quenched from the melt and DFT then relaxed. One cell's values scatter about the glass's. The melts were cooled under a load, which was chosen to bring six trial glasses near their measured densities. So fast a quench leaves more disorder than a real glass has, and the composition may really crystallise or unmix. VASP then calculated the cells in r²SCAN+rVV10 at one k-point, without spin. A cell counts as relaxed if no force is over 0.15 eV/Å. A learned potential proposes how the ions follow a strain or a field, and directions in which it slides are pinned. That can leave one cell's modulus a fifth too high. The moduli are Voigt's averages, an upper bound. Neighbours are counted within 0.4 Å of the sum of their covalent radii but not across four-membered rings, and their means are over the atoms. The mean bond length averages each kind of bond's median. The formation energy is from the elements' crystals and molecules, whose runs had their own cutoff and k-meshes, with no correction. The electrons' responses are plain r²SCAN's. The spectrum is of independent electrons on a finer mesh, with the empty bands raised by HSE06's shift. Tauc's line is fitted where α is 100,000 to 400,000 per cm. The index is at 1550 nm, from that spectrum alone. The index leaves out the defects' absorption, below the Tauc gap or under 0.25 eV in r²SCAN. A nearly gapless cell's index can be a fifth from the others'.", "check_against_measurements": {"summary": "Against measurements on chalcogenide films and glasses, this method's mean error, and its root-mean-square error in a change, were: density 3% low and 4% (32 cases, and 1 with no value); Young's modulus 14% low and 20% (32 cases); index 7% high and 11% (18 cases); dielectric constant κ 4% high and 24% (8 cases, and 2 with no value); Tauc gap 22% low and 29% (27 cases). Over amorphous materials of all sorts, they were 1% high and 2% for 50 bond lengths, and 1% high and 13% for 53 coordination numbers. Between like materials the Tauc gap did no better than predicting no change. There were too few cases to judge dielectric constant κ. No formation energy or thermal conductivity was compared.", "properties": {"density": {"bar": "met", "least_change_taken_as_resolved": "10%"}, "Young's modulus": {"bar": "missed, with an error in a change of 20%, against a bar of 13% and 44% for predicting no change", "least_change_taken_as_resolved": "22%"}, "refractive index": {"bar": "missed, with an error in a change of 11%, against a bar of 3.5% and 22% for predicting no change", "least_change_taken_as_resolved": "13%"}, "mean bond length": {"bar": "missed, with an error in a change of 2.7% among films, against a bar of 2% and 22% for predicting no change", "least_change_taken_as_resolved": "4%"}, "mean coordination number": {"bar": "missed, with an error in a change of 13% (15% among films), against a bar of 10% and 69% for predicting no change", "least_change_taken_as_resolved": "17%"}}, "failed": {"Tauc gap, between like materials": "an error in a change of 29%, against a bar of 9% and 24% for predicting no change"}}, "atoms_in_the_cell": {"Ge": 6, "Sn": 8, "Te": 86}, "density_g_per_cm3": 5.692, "youngs_modulus_gpa": 18.449, "mean_coordination": 2.52, "mean_bond_length_angstrom": 2.85, "formation_energy_ev_per_atom": 0.067, "bulk_modulus_gpa": 16.872, "shear_modulus_gpa": 7.0, "failures": [], "structure_from_the_learned_potential": {"cubic_cell_side_angstrom": 15.107, "positions_angstrom": {"Ge": [[5.036, 12.886, 9.609], [13.789, 4.295, 10.704], [3.816, 1.183, 2.671], [4.391, 8.442, 4.94], [3.276, 12.975, 3.438], [0.956, 3.078, 7.966]], "Sn": [[5.761, 3.633, 0.567], [1.01, 15.001, 5.839], [5.574, 1.059, 4.818], [1.814, 6.492, 10.268], [3.705, 0.842, 13.131], [7.556, 3.895, 11.961], [8.165, 8.69, 4.309], [4.796, 4.952, 3.923]], "Te": [[12.72, 14.392, 13.42], [2.685, 7.225, 1.365], [10.269, 10.499, 1.774], [9.576, 14.729, 0.403], [14.335, 5.345, 2.843], [1.585, 5.717, 7.423], [10.209, 6.297, 13.783], [1.609, 12.763, 11.925], [5.188, 6.905, 12.897], [4.903, 6.468, 10.05], [14.697, 0.964, 12.235], [7.862, 12.369, 13.548], [12.772, 2.767, 4.888], [1.837, 9.782, 12.539], [10.15, 1.008, 9.344], [7.555, 14.485, 3.627], [7.112, 3.22, 3.429], [12.695, 12.374, 7.439], [14.912, 9.103, 6.264], [13.467, 11.661, 0.833], [1.853, 10.789, 3.321], [9.154, 7.012, 10.934], [13.833, 6.925, 10.451], [7.11, 1.069, 7.617], [7.008, 12.062, 5.128], [4.394, 0.376, 8.728], [8.908, 11.79, 8.838], [5.264, 0.319, 0.545], [1.26, 12.406, 9.086], [7.691, 11.551, 1.143], [5.321, 9.702, 12.582], [13.269, 3.476, 8.214], [8.167, 9.803, 12.258], [14.25, 6.724, 13.355], [8.859, 4.038, 14.637], [3.901, 3.267, 6.294], [1.107, 3.608, 11.245], [13.307, 1.447, 0.975], [4.355, 12.952, 12.285], [9.657, 5.081, 6.542], [13.057, 12.624, 11.245], [14.653, 7.875, 1.816], [0.983, 2.727, 5.233], [0.062, 12.016, 6.115], [11.133, 10.614, 5.958], [3.544, 10.061, 6.771], [9.94, 2.752, 5.134], [1.289, 0.189, 8.856], [1.603, 14.846, 2.671], [10.732, 12.692, 3.567], [11.238, 6.886, 4.977], [9.877, 0.464, 12.88], [8.481, 6.559, 2.289], [4.625, 12.704, 1.119], [11.646, 10.368, 11.98], [11.417, 5.678, 2.504], [8.813, 7.974, 8.248], [2.052, 6.951, 13.313], [11.971, 3.623, 12.482], [8.726, 13.642, 6.705], [1.121, 0.566, 14.533], [10.641, 1.693, 1.852], [12.98, 9.222, 14.123], [6.257, 6.856, 5.814], [6.209, 10.346, 7.672], [3.977, 3.829, 13.226], [5.624, 9.735, 3.047], [4.924, 3.664, 10.298], [11.488, 8.635, 8.064], [7.053, 1.097, 12.436], [13.367, 9.318, 3.959], [2.418, 6.892, 4.158], [2.311, 9.397, 9.735], [5.45, 6.508, 1.238], [12.949, 0.728, 9.325], [13.486, 3.951, 14.869], [1.087, 11.377, 0.69], [13.913, 6.392, 7.376], [3.009, 3.476, 1.886], [7.524, 13.595, 10.493], [9.652, 3.725, 9.929], [8.631, 8.269, 15.091], [3.883, 13.908, 5.92], [13.301, 13.656, 3.131], [12.814, 0.102, 5.69], [6.383, 3.837, 7.664]]}}, "structure_relaxed_by_dft": {"cubic_cell_side_angstrom": 15.334, "positions_angstrom": {"Ge": [[4.996, 12.896, 9.534], [13.861, 4.232, 10.917], [3.794, 1.354, 2.857], [4.69, 8.747, 5.036], [3.287, 13.196, 3.327], [0.96, 2.985, 8.204]], "Sn": [[5.792, 3.792, 0.669], [1.182, 15.046, 5.906], [5.746, 1.16, 4.829], [1.72, 6.4, 10.536], [3.509, 0.949, 13.916], [7.53, 3.921, 12.243], [8.422, 8.843, 4.348], [4.917, 5.193, 3.986]], "Te": [[12.893, 14.514, 13.577], [2.714, 7.33, 1.377], [10.275, 10.563, 1.906], [9.69, 14.949, 0.424], [14.453, 5.423, 2.929], [1.49, 5.633, 7.668], [10.42, 6.366, 14.113], [1.706, 12.935, 12.103], [5.234, 7.008, 13.311], [4.635, 6.424, 10.248], [14.755, 0.817, 12.229], [8.283, 12.379, 13.651], [13.227, 2.821, 4.962], [1.854, 9.941, 12.774], [10.094, 0.988, 9.824], [7.707, 14.885, 3.453], [7.189, 3.328, 3.423], [13.054, 12.569, 7.477], [14.962, 9.184, 6.386], [13.379, 11.858, 0.807], [1.831, 11.02, 2.977], [9.314, 6.987, 10.94], [13.963, 6.892, 10.559], [7.434, 1.211, 7.384], [7.538, 12.58, 4.964], [4.611, 0.249, 8.466], [9.073, 12.054, 8.864], [5.328, 0.382, 0.78], [1.333, 12.557, 9.303], [7.886, 11.738, 0.974], [5.589, 9.681, 12.902], [13.439, 3.339, 8.421], [8.386, 9.82, 12.464], [14.331, 6.729, 13.512], [8.922, 4.153, 14.864], [4.054, 3.43, 6.317], [0.961, 3.646, 11.617], [13.313, 1.466, 0.957], [4.281, 14.129, 12.229], [9.875, 5.002, 6.652], [13.533, 12.561, 11.625], [14.912, 7.983, 2.02], [1.174, 2.624, 5.468], [0.147, 12.035, 6.2], [11.313, 10.93, 6.022], [3.536, 10.075, 6.94], [10.401, 2.679, 5.331], [1.668, 0.036, 8.969], [1.629, 15.189, 2.683], [10.748, 12.877, 3.683], [11.448, 6.904, 5.055], [9.9, 0.377, 12.995], [8.585, 6.635, 2.396], [4.607, 13.02, 1.011], [12.046, 10.338, 12.319], [11.598, 5.742, 2.536], [8.988, 7.964, 8.344], [1.801, 7.063, 13.479], [11.97, 3.754, 12.735], [9.139, 13.998, 6.871], [0.878, 0.513, 14.699], [10.652, 1.846, 1.702], [13.372, 9.375, 14.58], [6.493, 7.096, 5.929], [6.032, 10.878, 7.957], [4.044, 3.626, 13.333], [5.904, 10.101, 3.189], [5.147, 3.664, 10.191], [11.652, 8.655, 7.945], [7.196, 1.111, 12.566], [13.478, 9.404, 4.043], [2.602, 7.379, 4.185], [2.409, 9.296, 10.079], [5.504, 6.738, 1.177], [12.792, 0.624, 9.459], [13.683, 3.903, 15.002], [0.781, 12.087, 0.625], [14.108, 6.348, 7.56], [3.08, 3.653, 1.931], [7.446, 13.535, 10.519], [9.697, 4.098, 10.264], [8.852, 8.33, 0.128], [4.102, 14.089, 5.815], [13.389, 13.827, 3.269], [13.172, 0.092, 5.641], [6.598, 3.999, 7.723]]}}, "run_times": ["melt and quench on a learned NEP in LAMMPS, and an anneal on PET-MAD-S 1.6, 6 runs (100 atoms): 918 to 974 s each on 4 vCPUs (AMD EPYC).", "r²SCAN+rVV10 relaxation in VASP, 6 runs (100 atoms): 821 to 1,880 s each on 16 vCPUs (AMD EPYC, Intel Xeon).", "r²SCAN response to a field in VASP, with no result, 3 runs: 110 to 133 s each on 16 vCPUs (AMD EPYC).", "r²SCAN+rVV10 elastic constants in VASP, 6 runs (100 atoms): 1,141 to 2,086 s each on 16 vCPUs (AMD EPYC, Intel Xeon).", "HSE06 levels in VASP, 4 runs (100 atoms): 220 to 284 s each on 16 vCPUs (AMD EPYC).", "r²SCAN optical spectrum in VASP, 4 runs (100 atoms): 652 to 795 s each on 16 vCPUs (AMD EPYC).", "r²SCAN response to a field in VASP (100 atoms): 6,120 s on 16 vCPUs (Intel Xeon)."]}